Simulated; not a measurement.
{"material": "amorphous Sb₉Ga₇Se₅₈.₈Te₂₅.₂", "family": "chalcogenide glasses", "design": {"Ge": 0, "As": 0, "Sb": 9, "Si": 0, "Ga": 7, "chalcogens": {"Se": 70, "Te": 30}}, "nominal_atomic_percent": {"Sb": 9, "Ga": 7, "Se": 58.8, "Te": 25.2}, "method": "One small cell of this glass, which a learned potential quenched from the melt. r²SCAN-D3 in the DFT code relaxed the atoms without spin, in a cell whose volume the potential had set, and HSE06 was run on the result. A gap lies between a cell's highest filled and lowest empty levels at Γ. The gap without tail states leaves about four orbitals per hundred atoms out of each band. The formation energy is from the elements' crystals, with no correction. The quench is many orders of magnitude faster than any real melt's, and the glass has no hydrogen or pores, so a deposited film may be denser or lighter. This composition may crystallise or unmix when it is really melted. In tests r²SCAN-D3 lowered the potential's resting cells by 20 to 75 meV/atom, so the potential's structures are approximate. No glass with Sb and without Ge was compared with measurements. In such selenides this potential has given Sb four Se at 2.72 Å, where measured Ge–Ga–Sb–Se glasses have three at 2.58 Å, so this network may be its artefact.", "check_against_measurements": "None of these values has been checked against measurements.", "atoms_in_the_cell": {"Ga": 6, "Sb": 8, "Se": 48, "Te": 20}, "shows_crystalline_order": false, "formation_energy_ev_per_atom": -0.085, "relaxation": {"converged": true, "steps": 19, "energy_change_ev": -4.077, "largest_force_left_ev_per_angstrom": 0.049}, "structure_from_the_learned_potential": {"cubic_cell_side_angstrom": 13.718, "positions_angstrom": {"Ga": [[9.37, 9.148, 4.215], [1.36, 3.047, 12.175], [4.44, 10.024, 7.201], [1.71, 13.382, 11.125], [1.66, 2.504, 8.736], [2.869, 10.66, 10.194]], "Sb": [[11.534, 10.975, 11.591], [8.181, 3.84, 2.989], [10.31, 13.473, 9.227], [12.77, 5.529, 12.615], [2.394, 13.076, 7.513], [10.704, 7.593, 1.146], [1.028, 8.916, 2.055], [6.915, 0.855, 7.967]], "Se": [[1.437, 4.962, 13.618], [4.971, 7.972, 6.063], [4.421, 12.13, 5.999], [3.88, 12.917, 10.01], [10.71, 2.516, 8.971], [4.261, 3.368, 1.253], [11.192, 12.967, 0.999], [7.915, 0.021, 10.183], [0.383, 13.514, 5.708], [0.007, 3.96, 7.709], [10.991, 4.908, 5.805], [0.327, 0.566, 9.37], [7.762, 10.741, 7.038], [7.786, 9.094, 12.098], [11.526, 5.108, 1.264], [5.53, 0.341, 12.829], [1.876, 0.922, 13.133], [8.986, 8.8, 6.588], [3.209, 1.764, 7.053], [0.94, 11.467, 1.539], [13.67, 3.059, 4.265], [5.546, 5.102, 2.081], [5.384, 4.513, 7.356], [6.626, 2.696, 4.774], [6.249, 10.179, 8.793], [10.114, 1.977, 3.336], [12.767, 8.327, 13.481], [2.963, 3.445, 10.465], [4.388, 9.012, 11.015], [1.06, 11.138, 11.686], [0.356, 6.764, 10.309], [2.178, 9.91, 8.03], [9.13, 11.53, 3.733], [3.398, 8.606, 0.881], [12.278, 7.905, 9.414], [2.838, 5.168, 5.342], [7.574, 7.919, 3.088], [12.754, 3.105, 11.568], [2.803, 7.929, 12.429], [11.536, 8.373, 3.459], [11.387, 13.548, 11.674], [8.972, 5.561, 4.867], [10.023, 5.734, 11.635], [6.047, 0.774, 3.61], [10.296, 10.734, 9.367], [5.345, 6.742, 8.109], [1.875, 9.516, 4.512], [8.965, 13.716, 6.559]], "Te": [[8.583, 3.0, 12.921], [5.648, 9.505, 3.523], [7.797, 0.517, 0.304], [10.387, 6.152, 9.209], [6.068, 3.314, 11.73], [4.596, 11.779, 13.615], [7.624, 3.615, 8.303], [1.555, 5.925, 7.501], [11.559, 12.194, 3.596], [10.546, 2.286, 6.427], [3.583, 1.391, 2.863], [11.342, 1.845, 1.073], [2.62, 11.748, 3.505], [6.943, 7.135, 13.6], [12.438, 11.752, 6.348], [6.13, 6.003, 11.188], [9.321, 10.579, 13.474], [0.987, 5.322, 3.645], [0.427, 1.683, 2.188], [6.581, 11.529, 1.768]]}}, "structure_relaxed_by_dft": {"cubic_cell_side_angstrom": 13.718, "positions_angstrom": {"Ga": [[9.369, 9.029, 4.263], [1.498, 3.14, 12.036], [4.355, 9.865, 7.307], [1.583, 13.454, 11.05], [1.705, 2.618, 8.496], [2.722, 10.539, 10.389]], "Sb": [[11.658, 10.983, 11.418], [8.209, 3.819, 2.604], [10.31, 13.508, 9.081], [12.923, 5.443, 12.589], [2.452, 13.021, 7.637], [10.77, 7.505, 1.194], [0.695, 8.658, 2.355], [6.804, 0.614, 8.073]], "Se": [[1.567, 4.974, 13.662], [4.837, 7.933, 5.838], [4.526, 11.936, 6.087], [3.783, 12.761, 10.086], [10.272, 2.842, 9.111], [4.415, 3.764, 1.407], [11.344, 12.489, 0.912], [7.983, 13.637, 10.243], [0.398, 12.98, 5.531], [13.662, 3.958, 7.506], [10.822, 4.934, 5.529], [0.368, 0.653, 9.185], [7.859, 10.355, 7.172], [7.874, 9.1, 11.922], [11.505, 4.98, 1.134], [5.241, 1.039, 13.383], [2.044, 1.003, 12.988], [8.98, 8.372, 6.564], [3.222, 1.637, 6.883], [0.594, 11.258, 2.028], [13.689, 2.748, 4.117], [5.947, 5.345, 2.3], [5.253, 4.495, 7.325], [7.178, 2.496, 4.605], [6.281, 9.766, 8.803], [10.207, 1.559, 3.155], [12.936, 8.341, 0.008], [2.931, 3.727, 10.206], [4.252, 9.315, 11.793], [0.796, 11.244, 11.703], [0.62, 6.639, 10.393], [2.185, 9.63, 8.279], [9.112, 11.421, 3.903], [3.152, 8.305, 1.385], [12.807, 8.247, 9.661], [2.29, 5.733, 4.948], [7.511, 8.076, 2.998], [12.844, 3.1, 11.563], [2.7, 7.798, 12.877], [11.48, 8.112, 3.629], [11.35, 13.506, 11.597], [8.713, 5.471, 4.699], [10.403, 6.228, 11.68], [5.727, 0.868, 3.692], [10.621, 10.77, 9.089], [5.761, 6.712, 7.749], [1.937, 9.438, 4.809], [8.693, 13.55, 6.621]], "Te": [[8.688, 3.351, 12.446], [5.966, 9.783, 3.993], [7.625, 1.329, 0.474], [10.856, 6.634, 9.277], [6.426, 3.414, 10.939], [5.057, 12.139, 13.092], [7.749, 3.579, 8.142], [1.058, 6.186, 7.226], [11.542, 12.083, 3.566], [10.254, 2.596, 6.551], [3.684, 2.356, 3.404], [11.464, 1.365, 1.029], [2.457, 11.657, 3.881], [6.973, 7.092, 13.385], [12.837, 11.017, 6.224], [5.361, 6.017, 11.494], [8.99, 10.541, 13.628], [0.295, 5.24, 3.476], [0.516, 1.542, 1.963], [6.808, 11.672, 1.438]]}}, "run_times": ["a learned potential's quench at 0.5 K/ps in LAMMPS, 4 melts to a run, 4 runs (400 to 401 atoms): 4,164 to 7,686 s each on 4 vCPUs (AMD EPYC, Intel Xeon).", "a learned potential's quench of 6 small cells in LAMMPS (78 atoms): 258 s on 4 vCPUs (AMD EPYC).", "r²SCAN-D3 relaxation, 6 runs (78 to 82 atoms): 207 to 572 s each on 16 vCPUs (AMD EPYC, Intel Xeon).", "r²SCAN-D3 single point, 6 runs (78 to 82 atoms): 8 to 27 s each on 16 vCPUs (AMD EPYC, Intel Xeon).", "HSE06 single point, 6 runs (78 to 82 atoms): 32 to 102 s each on 16 vCPUs (AMD EPYC, Intel Xeon)."]}